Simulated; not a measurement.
{"formula": "Ag2CdGeSe4", "space_group": "I-42m", "property": "dielectric response", "method": {"name": "r²SCAN perturbation theory for the field, and r²SCAN+rVV10 finite displacements for the vibrations, at 0 K", "program": "dft", "known_error": "In our tests against measurements, in r²SCAN, electronic permittivities were typically 5% off (81 crystals)."}, "notes": ["The remaining notes are on the crystal's structure and ground state.", "r²SCAN+rVV10 puts Cu's and Ag's filled d levels too high, so such a compound's gap is typically 0.6 to 1.1 eV too narrow, and can close."], "caution": "Some of these results are doubtful; see the notes after them.", "structure": {"cell": {"a": 5.856, "c": 12.126}, "sites": [["Ag", "4d", 0, 0.5, 0.25], ["Cd", "2a", 0, 0, 0], ["Ge", "2b", 0, 0, 0.5], ["Se", "8i", 0.2286, 0.2286, 0.3812]], "relaxed_in": "r²SCAN+rVV10", "starting_structure": "a calculated one, made by putting other elements into a structure from the Materials Project or the Crystallography Open Database and relaxing it with the learned potential PET-OMat"}, "values": {"static_permittivity": null, "electronic_permittivity": null, "ionic_permittivity": null, "refractive_index": null, "principal_refractive_indices": null, "birefringence": null, "reflectance_below_the_gap": null, "electronic_polarisability_Å3_per_formula_unit": null, "static_permittivity_tensor": null, "electronic_permittivity_tensor": null, "born_charges_e": null, "infrared_active_frequencies_cm-1": null, "permittivity_that_each_adds": null, "other_optical_frequencies_cm-1": null, "highest_polar_longitudinal_frequency_cm-1": null}, "ground_state": {"method": "r²SCAN+rVV10", "program": "dft", "energy_above_hull_meV_per_atom": 21, "magnetic_order": "none"}, "notes_on_the_results": {"notes": ["The numbers that follow are only as calculated, and are too unsure to count as results. In r²SCAN+rVV10 the least direct gap is only 0.28 eV, which is too small for us to rely on the response to a field.", "Electronic permittivity ε∞, with the ions held: 9.14 in the plane of a and b and 9.09 along c, with a mean of 9.13. Well below the gap and above the vibrations, the mean gives a refractive index of 3.021, and the birefringence is 0.008, with the lower index for a field along c. The least direct gap is only 0.28 eV in r²SCAN, whose gaps are usually too narrow, so the electronic permittivity and the figures that follow from it may be too large. In our tests r²SCAN's ε∞ was 7% above measurement in GaAs, but 29% in Cu₂O, whose band edge has d states.", "Born charges in e, as means over directions: Ag +1.25, Cd +2.39 (principal values +1.61, +2.78 and +2.78), Ge +2.71, Se −1.90 (principal values −2.94, −1.59 and −1.17).", "Static permittivity, with the ions free and the cell held: 12.7 in the plane of a and b and 10.9 along c, with a mean of 12.1. Of the 3.01 that the ions add to the mean permittivity, 0.87 comes from the vibration at 123 cm⁻¹ (kinetic energy 31% Ag, 31% Cd, 27% Se and 11% Ge), 0.57 from that at 253 cm⁻¹ (59% Ge and 41% Se) and 0.44 from that at 170 cm⁻¹ (71% Se and 22% Cd). The lowest vibration that adds 0.1 or more is at 56 cm⁻¹ (70% Ag, 19% Se and 10% Ge), and adds 0.28. The polar vibrations' mean frequency, weighted by what each adds and taken over inverse squares, is 119 cm⁻¹.", "Optical vibrations at Γ, without the longitudinal shift, in cm⁻¹: 20* (×2), 32, 56* (×2), 63*, 123* (×2), 125*, 151, 158* (×2), 169, 170* (×2), 184*, 189, 200, 253* (×2), 272*. Those marked * are infrared-active. The lowest optical vibration's kinetic energy is 38% Ag, 30% Cd and 29% Se, and the highest one's 63% Ge and 36% Se. With the field that a long polar wave brings, the highest frequency in any direction is 283 cm⁻¹."]}, "run_times": {"this_property": ["r²SCAN+rVV10 finite-difference Γ-point phonons with their ground state (8 atoms, 200 k-points): 77 s on 16 vCPUs (AMD EPYC).", "r²SCAN DFPT permittivity and Born charges with their ground state (8 atoms, 200 k-points, further k-points of its own for the field's response): 43 s on 16 vCPUs (AMD EPYC).", "Together these used 32 vCPU-minutes."]}}